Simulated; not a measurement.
{"material": "amorphous SiO₂/largely crystalline HfO₂ with an oxide layer of 75% Ce and 25% Tc", "family": "dipole layers between amorphous silica and largely crystalline hafnia", "design": {"dopant": "Ce", "codopant": "Tc", "share": 25}, "added_cations_1e14_per_cm2": {"Ce": 5.44, "Tc": 1.81}, "method": "Learned potentials made this structure. NEP89 quenched the two films, and PET-MAD relaxed them, and then, with every mass set to 25 u, melted the middle of the stack at 5000 K, held it at 3200 K for 4.5 ps, cooled it to 1400 K in 9 ps and then to 100 K, and relaxed it. r²SCAN at 500 eV (PAW, Γ point, dipole correction) then relaxed it for up to 12 steps, towards 0.12 eV/Å. Atoms tagged 0 stayed where the potentials put them, and those tagged 2 moved as one body. The undoped stacks' and crystalline oxides' values were calculated beforehand in the DFT code, with the same PAW files. A threshold shift is the vacuum step of a blank, which is the same stack with a layer of HfO₂, less this stack's. In trials with Tc alone, no chain of bonds joined the silica to the hafnia in 8 of 11 cells. The shift of such a cell is that of two separate faces with the oxide between them, and not of a bonded gate stack.", "check_against_measurements": "This method missed its check: for six elements, differences between mean shifts were 0.32 V off, where 0.25 was allowed and predicting no change gives 0.44. That supports a large change's direction, and not its size. The other quantities are unchecked. No measured shift was compared for Ce. No measured shift was compared for Tc.", "limits": "There is no silicon channel, gate metal or fixed charge, and the layer was put at the interface by hand. The potentials have no explicit long-range electrostatics. PET-MAD's energies favour large dipoles more than r²SCAN's do, so it probably exaggerates differences between layers. The slab's free faces can set its gap. The melt's height is fixed by an assumed volume for each oxide, which the added thickness mostly repeats.", "note": "This is one small glass. Its step scatters from glass to glass by 0.6 to 1.2 V, depending on the layer, so only the mean of many is a prediction. A state's shares are as the DFT code divides it among the atoms, and another division would give other shares.", "zero_of_the_shifts": "The blank only adds HfO₂ to HfO₂, which should shift nothing, yet its vacuum step lies 0.26 ± 0.05 V from that of the stack with no layer, for an unknown cause. So the zero of these shifts is unsure by about that much, and those from the blank were mostly more negative than the measured ones.", "threshold_shift_of_all_cells_V": {"mean": -0.52, "standard_error": 0.061, "cells": 114, "mean_from_the_stack_with_no_layer": -0.253}, "r2SCAN": {"vacuum_step_hafnia_less_silica_eV": -1.673, "slab_gap_eV": 0.789, "highest_filled_state_shares": {"Si": 0.0, "O": 0.95, "Hf": 0.05, "Ce": 0.0, "Tc": 0.0}, "lowest_empty_state_shares": {"Si": 0.0, "O": 0.4, "Hf": 0.01, "Ce": 0.15, "Tc": 0.43}, "threshold_shift_V": -0.122, "largest_force_left_eV_per_angstrom": 1.05, "dopants": {"Ce": {"effective_coordination_number": 4.43, "oxygen_bond_angstrom": 2.206, "share_of_its_oxygens_on_Si": 0.31, "share_of_its_oxygens_on_Hf": 0.5}, "Tc": {"effective_coordination_number": 3.95, "oxygen_bond_angstrom": 1.727, "share_of_its_oxygens_on_Si": 0.0, "share_of_its_oxygens_on_Hf": 0.38}}, "Si_O_Si_bridges": 43, "oxygens_on_one_Si": 10, "O_O_bonds": 0}, "structure_from_the_learned_potentials": {"cell_angstrom": [10.5, 10.5, 30.0], "elements": "Si O O Si O O Si O O O O O O O O O O O Si Si O Si O O O O Si Si O O Si O O Si Si O Si O Si Si O O O O Si Si O O O O O O O Si Si O O O Si Si Si O O Si O O O Si O O O Si O O O O Hf O O O O Hf O O O O Hf O O O O O O Hf O Hf O O Hf O O O O Hf Hf Hf Hf Hf O Hf Hf Hf Hf O Hf Hf Hf O Hf O O O O Hf O Hf O O O O O O O O O O Hf O O Hf O Hf O O O O O Ce Ce O O O O O O O Ce Ce O Ce Tc O Ce O O O O Tc O O O", "tags": "001001101000110110010000100110111011001001111000011011011100100101110101111211211112112222121222212212221121211121221122111221112212122211222112111111111111111111111111111", "positions_angstrom": [[9.808, 4.388, 6.03], [6.827, 3.411, 7.824], [3.626, 6.316, 12.751], [0.954, 9.727, 6.477], [6.502, 7.398, 5.482], [4.735, 6.867, 10.046], [3.006, 4.501, 9.254], [2.878, 5.903, 8.386], [8.832, 7.719, 9.736], [0.759, 0.532, 5.492], [5.803, 4.938, 6.033], [9.678, 7.114, 7.485], [6.829, 6.504, 11.964], [5.508, 9.923, 11.127], [9.866, 4.404, 7.645], [3.244, 8.523, 8.869], [9.692, 2.126, 11.683], [4.779, 7.23, 7.319], [6.358, 0.833, 6.466], [8.845, 0.858, 11.178], [8.28, 4.0, 5.636], [10.03, 7.358, 5.922], [0.396, 3.266, 5.537], [7.738, 0.859, 7.364], [6.508, 4.429, 10.089], [0.888, 8.255, 5.796], [6.811, 3.658, 6.227], [10.456, 7.662, 10.108], [2.797, 9.254, 11.31], [4.859, 0.7, 7.182], [0.139, 4.712, 9.061], [3.918, 0.37, 18.733], [4.734, 1.65, 12.339], [3.263, 0.778, 7.616], [5.818, 3.336, 9.103], [3.228, 4.502, 10.877], [3.914, 7.117, 8.662], [10.159, 9.804, 7.499], [5.76, 1.006, 11.214], [6.037, 6.415, 6.677], [4.265, 3.652, 8.643], [0.102, 4.151, 13.002], [5.678, 1.892, 9.84], [1.532, 3.87, 9.015], [3.865, 4.79, 12.35], [0.844, 1.93, 6.342], [7.196, 6.24, 7.835], [6.655, 10.052, 5.484], [10.175, 5.834, 5.356], [3.311, 3.694, 13.497], [0.496, 6.251, 9.517], [2.39, 1.992, 6.905], [0.838, 8.961, 9.649], [3.777, 2.075, 13.571], [7.415, 8.677, 5.879], [6.197, 1.748, 18.935], [9.719, 4.239, 10.299], [2.873, 0.541, 9.236], [9.21, 0.554, 8.011], [8.287, 7.394, 8.254], [9.561, 3.726, 11.826], [6.299, 2.237, 5.621], [8.869, 8.301, 5.234], [2.396, 9.526, 9.782], [10.222, 1.77, 7.542], [10.494, 7.66, 11.735], [7.33, 1.198, 11.62], [6.719, 4.927, 11.6], [7.6, 8.695, 7.521], [8.99, 0.567, 9.599], [2.43, 9.941, 7.145], [10.059, 8.847, 12.754], [3.071, 3.362, 17.38], [4.562, 5.344, 19.084], [5.924, 7.856, 14.179], [6.249, 8.924, 24.754], [10.417, 6.612, 17.259], [2.937, 5.418, 21.013], [2.751, 8.927, 24.756], [8.552, 0.041, 18.756], [6.397, 6.523, 17.447], [10.206, 0.733, 17.573], [7.134, 4.843, 15.34], [4.496, 6.522, 22.752], [8.634, 7.101, 16.296], [6.183, 5.38, 21.144], [4.494, 2.524, 24.328], [9.747, 6.486, 24.713], [0.998, 9.246, 22.943], [2.747, 3.672, 24.766], [6.159, 3.883, 17.523], [6.245, 1.231, 24.699], [8.836, 8.312, 13.657], [2.748, 10.361, 23.223], [0.99, 1.276, 22.743], [6.25, 10.362, 23.226], [4.493, 1.271, 22.743], [7.044, 1.928, 16.188], [9.749, 10.366, 23.229], [9.749, 8.929, 24.761], [6.565, 7.666, 19.934], [4.498, 9.244, 22.937], [7.998, 1.275, 22.747], [4.499, 7.778, 24.333], [9.917, 4.023, 19.337], [5.966, 3.804, 19.748], [0.995, 2.524, 24.333], [1.991, 10.328, 14.722], [6.242, 3.672, 24.756], [8.021, 6.316, 20.603], [7.874, 1.093, 20.559], [2.672, 4.377, 19.235], [8.0, 7.778, 24.334], [9.042, 4.786, 17.313], [6.246, 5.112, 23.232], [2.746, 5.113, 23.239], [4.481, 6.699, 20.546], [6.136, 9.587, 17.007], [0.998, 7.78, 24.338], [9.746, 1.233, 24.704], [4.418, 1.566, 15.0], [7.068, 0.258, 14.03], [5.441, 4.371, 12.426], [9.748, 5.116, 23.24], [8.001, 6.524, 22.751], [2.565, 9.324, 18.316], [0.661, 5.273, 15.744], [6.235, 10.393, 21.064], [7.998, 3.998, 22.946], [8.002, 9.247, 22.941], [9.663, 5.203, 21.047], [2.748, 6.485, 24.709], [1.011, 8.232, 17.468], [2.744, 1.23, 24.694], [0.997, 3.999, 22.951], [6.251, 6.482, 24.704], [4.644, 1.09, 20.584], [6.379, 2.526, 21.184], [4.493, 3.995, 22.941], [7.996, 2.526, 24.333], [9.745, 3.675, 24.765], [0.83, 1.235, 20.701], [0.913, 5.306, 18.564], [0.994, 6.527, 22.755], [4.053, 2.904, 19.826], [9.483, 10.103, 11.943], [1.086, 0.172, 18.916], [7.586, 8.613, 18.211], [0.955, 3.517, 14.862], [10.017, 2.584, 17.793], [8.08, 4.296, 12.289], [9.383, 2.418, 20.399], [9.712, 0.069, 21.161], [2.241, 1.491, 13.618], [8.926, 10.373, 16.065], [9.184, 2.195, 14.482], [5.149, 9.594, 15.187], [4.551, 8.099, 11.854], [3.674, 9.486, 13.796], [4.577, 1.976, 17.375], [8.062, 1.087, 15.137], [2.713, 0.401, 21.105], [7.664, 6.731, 14.041], [7.794, 4.702, 19.321], [1.273, 3.096, 19.987], [0.701, 9.246, 13.803], [0.92, 1.027, 15.964], [7.328, 5.152, 17.046], [3.138, 9.699, 16.386], [9.086, 7.145, 18.983], [3.454, 8.058, 19.52]]}, "structure_after_r2SCAN": {"cell_angstrom": [10.5, 10.5, 30.0], "elements": "Si O O Si O O Si O O O O O O O O O O O Si Si O Si O O O O Si Si O O Si O O Si Si O Si O Si Si O O O O Si Si O O O O O O O Si Si O O O Si Si Si O O Si O O O Si O O O Si O O O O Hf O O O O Hf O O O O Hf O O O O O O Hf O Hf O O Hf O O O O Hf Hf Hf Hf Hf O Hf Hf Hf Hf O Hf Hf Hf O Hf O O O O Hf O Hf O O O O O O O O O O Hf O O Hf O Hf O O O O O Ce Ce O O O O O O O Ce Ce O Ce Tc O Ce O O O O Tc O O O", "tags": "001001101000110110010000100110111011001001111000011011011100100101110101111211211112112222121222212212221121211121221122111221112212122211222112111111111111111111111111111", "positions_angstrom": [[9.808, 4.388, 6.03], [6.827, 3.411, 7.824], [3.574, 6.327, 12.743], [0.954, 9.727, 6.477], [6.502, 7.398, 5.482], [4.761, 6.75, 9.997], [3.0, 4.5, 9.244], [2.878, 5.903, 8.386], [8.834, 7.735, 9.729], [0.759, 0.532, 5.492], [5.803, 4.938, 6.033], [9.678, 7.114, 7.485], [6.902, 6.547, 11.671], [5.522, 9.889, 10.986], [9.866, 4.404, 7.645], [3.313, 8.535, 9.018], [9.676, 2.259, 11.542], [4.779, 7.23, 7.319], [6.358, 0.833, 6.466], [8.942, 0.907, 11.142], [8.28, 4.0, 5.636], [10.03, 7.358, 5.922], [0.396, 3.266, 5.537], [7.738, 0.859, 7.364], [6.524, 4.357, 10.065], [0.888, 8.255, 5.796], [6.811, 3.658, 6.227], [10.452, 7.685, 10.107], [2.751, 9.366, 11.366], [4.859, 0.7, 7.182], [0.141, 4.766, 9.062], [3.772, 0.507, 18.344], [4.85, 1.671, 12.255], [3.263, 0.778, 7.616], [5.815, 3.296, 9.079], [3.215, 4.504, 10.86], [3.914, 7.117, 8.662], [10.159, 9.804, 7.499], [5.851, 0.945, 11.154], [6.037, 6.415, 6.677], [4.265, 3.652, 8.643], [0.022, 4.147, 13.156], [5.776, 1.842, 9.792], [1.513, 3.892, 9.022], [3.842, 4.817, 12.321], [0.844, 1.93, 6.342], [7.196, 6.24, 7.835], [6.655, 10.052, 5.484], [10.175, 5.834, 5.356], [3.297, 3.648, 13.41], [0.541, 6.316, 9.481], [2.39, 1.992, 6.905], [0.846, 8.978, 9.669], [3.683, 2.018, 13.311], [7.415, 8.677, 5.879], [6.043, 1.933, 18.51], [9.763, 4.44, 10.387], [2.87, 0.566, 9.23], [9.21, 0.554, 8.011], [8.287, 7.394, 8.254], [9.57, 3.812, 11.873], [6.299, 2.237, 5.621], [8.869, 8.301, 5.234], [2.382, 9.58, 9.825], [10.222, 1.77, 7.542], [10.381, 7.676, 11.759], [7.41, 1.039, 11.66], [6.706, 4.949, 11.521], [7.6, 8.695, 7.521], [8.976, 0.555, 9.583], [2.43, 9.941, 7.145], [10.104, 8.994, 12.706], [2.75, 3.494, 16.819], [4.405, 5.49, 18.663], [6.072, 7.573, 13.957], [6.101, 8.985, 24.356], [10.269, 6.81, 16.984], [2.795, 5.459, 20.613], [2.603, 8.987, 24.358], [8.43, 0.372, 18.426], [6.46, 6.815, 17.026], [10.081, 0.926, 17.12], [6.956, 5.063, 14.888], [4.348, 6.582, 22.354], [8.692, 7.01, 15.7], [6.014, 5.419, 20.75], [4.346, 2.584, 23.93], [9.599, 6.546, 24.315], [0.85, 9.306, 22.545], [2.599, 3.733, 24.368], [6.002, 4.13, 17.073], [6.097, 1.291, 24.301], [8.673, 8.768, 13.441], [2.6, 10.422, 22.825], [0.842, 1.336, 22.345], [6.102, 10.422, 22.828], [4.345, 1.331, 22.345], [6.691, 1.909, 15.878], [9.601, 10.426, 22.831], [9.601, 8.989, 24.363], [6.305, 7.741, 19.774], [4.35, 9.304, 22.539], [7.85, 1.335, 22.349], [4.351, 7.838, 23.935], [9.792, 4.164, 18.922], [5.791, 3.952, 19.286], [0.847, 2.584, 23.935], [2.107, 10.363, 14.392], [6.094, 3.733, 24.358], [7.86, 6.343, 20.23], [7.739, 1.321, 20.221], [2.512, 4.508, 18.826], [7.852, 7.838, 23.936], [8.873, 4.902, 16.932], [6.098, 5.173, 22.834], [2.598, 5.173, 22.841], [4.333, 6.792, 20.205], [5.981, 9.772, 16.98], [0.85, 7.84, 23.94], [9.598, 1.294, 24.306], [4.006, 1.398, 14.828], [6.471, -0.093, 14.006], [5.432, 4.479, 12.388], [9.6, 5.176, 22.842], [7.853, 6.584, 22.353], [2.362, 9.47, 18.1], [0.756, 5.519, 15.638], [6.13, 10.501, 20.559], [7.85, 4.058, 22.548], [7.854, 9.307, 22.543], [9.524, 5.29, 20.647], [2.6, 6.545, 24.311], [0.77, 8.439, 17.294], [2.596, 1.291, 24.296], [0.849, 4.06, 22.553], [6.103, 6.542, 24.306], [4.502, 1.238, 20.185], [6.173, 2.659, 20.774], [4.345, 4.055, 22.543], [7.848, 2.587, 23.935], [9.597, 3.735, 24.367], [0.671, 1.373, 20.316], [0.748, 5.493, 18.282], [0.846, 6.587, 22.357], [3.887, 3.012, 19.306], [9.889, 10.31, 11.842], [0.9, 0.406, 18.513], [7.309, 8.992, 18.316], [1.07, 3.632, 15.082], [10.099, 2.833, 17.185], [8.068, 4.384, 12.295], [9.304, 2.538, 19.938], [9.558, 0.186, 20.771], [2.224, 1.342, 13.058], [8.678, 10.379, 15.883], [8.613, 1.861, 13.993], [4.973, 8.788, 15.278], [4.524, 8.093, 11.697], [3.745, 9.278, 13.694], [4.421, 2.02, 16.942], [7.596, 0.863, 14.876], [2.57, 0.476, 20.674], [8.041, 6.786, 13.561], [7.662, 4.764, 18.955], [1.144, 3.223, 19.574], [0.73, 9.113, 13.841], [0.898, 1.098, 15.585], [7.201, 5.336, 16.551], [2.968, 9.578, 16.192], [8.819, 7.318, 18.636], [3.309, 8.176, 19.221]]}, "run_times": ["melt and quench of 2 cells with the learned potential PET-MAD, 64 runs (171 atoms): 2,659 to 7,281 s each on 4 vCPUs (AMD EPYC, Intel Xeon).", "r²SCAN relaxation, 127 runs (171 atoms): 703 to 15,956 s each on 16 vCPUs (AMD EPYC, Intel Xeon).", "HSE06 single point, 4 runs (171 atoms): 905 to 3,491 s each on 16 vCPUs (AMD EPYC, Intel Xeon).", "r²SCAN relaxation, with no result as it passed its time limit: 21,604 s on 16 vCPUs (AMD EPYC)."]}